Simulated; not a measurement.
{"formula": "LiCe9Mo16O35", "space_group": "C2/m", "property": "a calculation that gave no result", "of": {"calculation": "relaxation and ground state"}, "method": {"name": "r²SCAN+U (U = 1 eV on Ce and 2.7 eV on Mo)", "program": "dft"}, "structure": {"cell": {"a": 18.3, "b": 8.633, "c": 9.817, "beta": 102.1}, "sites": [["Li", "2a", 0, 0, 0], ["Ce", "2b", 0, 0.5, 0], ["Ce", "4i", 0.2981, 0, 0.4658], ["Ce", "4i", 0.3085, 0, 0.0713], ["Ce", "8j", 0.154, 0.2265, 0.2011], ["Mo", "4i", 0.0093, 0, 0.3568], ["Mo", "4i", 0.2093, 0, 0.746], ["Mo", "8j", 0.0008, 0.3163, 0.6427], ["Mo", "8j", 0.099, 0.1613, 0.8286], ["Mo", "8j", 0.1112, 0.1583, 0.5517], ["O", "2d", 0, 0.5, 0.5], ["O", "4i", 0.0998, 0, 0.986], ["O", "4i", 0.1254, 0, 0.3998], ["O", "4i", 0.231, 0, 0.2327], ["O", "4i", 0.323, 0, 0.8112], ["O", "4i", 0.493, 0, 0.7654], ["O", "8j", 0.0181, 0.1638, 0.2036], ["O", "8j", 0.1001, 0.3241, 0.978], ["O", "8j", 0.1152, 0.3231, 0.4057], ["O", "8j", 0.1165, 0.3384, 0.6926], ["O", "8j", 0.2148, 0.1651, 0.8871], ["O", "8j", 0.2275, 0.1645, 0.6086]], "relaxed_in": null, "starting_structure": "a measured one from the Crystallography Open Database"}, "notes_on_the_results": {"notes": ["It was stopped before it finished."]}, "run_times": {"relaxation_and_ground_state": ["The learned potential PET-MAD, first guess at the structure, which DFT may not use (61 atoms): 29 s on 4 vCPUs (AMD EPYC).", "r²SCAN+U single point, 8 runs (61 atoms, 15 k-points, spin-polarised): 4.9 to 93 min each on 16 vCPUs, summing to 4.8 h.", "r²SCAN+U search for the lowest filling of the orbitals (61 atoms, 6 k-points, spin-polarised, light settings): 3.3 min on 16 vCPUs (AMD EPYC).", "r²SCAN+U single point, with its SCF unconverged, 2 runs (61 atoms, 15 k-points, spin-polarised): 5.0 to 6.5 min each on 16 vCPUs (Intel Xeon).", "r²SCAN+U relaxation, with its SCF unconverged (61 atoms, 64 k-points, spin-polarised): 66 min on 16 vCPUs (AMD EPYC).", "r²SCAN+U relaxation, out of memory (61 atoms, 64 k-points, spin-polarised): 9 s on 32 vCPUs (Intel Xeon).", "r²SCAN+U relaxation, unfinished (61 atoms, 64 k-points, spin-polarised): 5.0 h on 16 vCPUs (Intel Xeon).", "Together these used 179 vCPU-hours."]}}